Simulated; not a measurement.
{"formula": "BaAuSnGe2", "space_group": "I4mm", "property": "Mössbauer parameters", "of": {"nucleus": "119Sn"}, "method": {"name": "r²SCAN", "program": "dft", "known_error": "In our tests its isomer shifts missed 27 measured ones by 0.12 mm/s on average, and its splittings were typically a quarter off, and too large for tin(II)."}, "notes": ["The parameters are for atoms at rest. Velocities are for the γ ray of 23.87 keV. The splitting has the sign of eQVzz, for the excited level's tabulated quadrupole moment Q of −132 mb (Stone, IAEA, INDC(NDS)-0833, 2021).", "The isomer shift is against CaSnO₃ or SnO₂, from the density at the nucleus by a straight line that is fitted to the measured shifts of 27 sites. How well it ranks similar crystals hasn't been tested.", "Spin–orbit coupling is left out, which can move the gradients at and beside Au and Sn. In our tests it moved some heavy elements' by next to nothing, and Bi's in Bi₂Se₃ by over half."], "values": {"sites": {"Sn": {"isomer_shift_mm_per_s": 2.03, "quadrupole_splitting_mm_per_s": 0.48, "Vzz_1e21_V_per_m2": -5.74, "asymmetry": 0, "Vzz_axis": "along c (towards a neighbouring Au)"}}}, "structure": {"cell": {"a": 4.828, "c": 10.641}, "sites": [["Ba", "2a", 0, 0, 0], ["Au", "2a", 0, 0, 0.3533], ["Sn", "2a", 0, 0, 0.6146], ["Ge", "4b", 0, 0.5, 0.2534]], "relaxed_in": "r²SCAN", "starting_structure": "a calculated one from the Open Quantum Materials Database"}, "ground_state": {"method": "r²SCAN", "program": "dft", "energy_above_hull_meV_per_atom": 37, "magnetic_order": "none"}, "notes_on_the_results": {"notes": ["By Löwdin's projections, Sn's valence shell holds 1.36 s and 2.65 p electrons, of which the p orbital along the axis of Vzz holds 0.99 electrons, and the two across it 0.83 each on average. These counts move charge from anions to cations, so they compare only between sites with like neighbours, and to about 0.03 electron. In our tests an imbalance of under 0.2 electron followed the gradient poorly. In a few test crystals an s electron was worth about +3.6 mm/s of shift, and a p electron −0.4."]}, "run_times": {"this_property": ["r²SCAN single point with electric field gradients, 2 runs (5 atoms): 30 s (1,600 k-points) and 52 s (3,200 k-points) on 4 vCPUs (AMD EPYC).", "r²SCAN single point (5 atoms, 800 k-points): 24 s on 4 vCPUs (AMD EPYC).", "Together these used 7.1 vCPU-minutes."]}}